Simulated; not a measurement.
{"formula": "Dy12Mn5C15", "space_group": "P-62m", "property": "magnetic ground state among collinear orders", "method": {"name": "r²SCAN", "program": "our DFT code", "known_error": "On metals of V to Ni other than oxides and halides in our tests, it told rightly whether a magnet has a net moment or is an antiferromagnet in 82 of 96, made strong magnets' net moments 14% too large on average, and gave moments to 13 of 22 that have no magnetic order. Its competing phases and elements may have used any of our builds. Put on one zero, their energies agreed within 0.13 meV per atom in nine of ten, but about one magnetic run in fifty ended in another state."}, "notes": ["The moments are spins alone, and a site's is that within a sphere whose radius is about 0.4 of its atom's shortest bond.", "A label such as Dy1 counts that element's sites, in the structure's order.", "Moments that are too large can reverse the polarisation's sign, as they do in iron.", "Dy is calculated as trivalent, with its 4f electrons held in the core, so their moment and levels are left out. Its PAW file is pslibrary's, regenerated with an added f projector that was set by agreement with VASP.", "In our tests r²SCAN made most magnetic metals' net moments too large, a few by over half. A weak moment can be several times too large, and even a large one may not be real."], "caution": "Some of these results are doubtful; see the notes after them.", "structure": {"cell": {"a": 10.454, "c": 5.054}, "sites": [["Dy", "3f", 0.2069, 0, 0], ["Dy", "3f", 0.5716, 0, 0], ["Dy", "6k", 0.1858, 0.4557, 0.5], ["Mn", "2c", "1/3", "2/3", 0], ["Mn", "3g", 0.8461, 0, 0.5], ["C", "3g", 0.2057, 0, 0.5], ["C", "3g", 0.5445, 0, 0.5], ["C", "3g", 0.6728, 0, 0.5], ["C", "6j", 0.1967, 0.4778, 0]], "relaxed_in": "r²SCAN", "starting_structure": "a calculated one from the Materials Project"}, "values": {"magnetic_order_without_4f_moments": "ferrimagnetic", "kind_of_order_is_decided_in_this_method": true, "net_moment_without_4f_moments_μB_per_formula_unit": 2.5, "magnetisation_without_4f_moments_T": 0.061, "site_moments_without_4f_moments_μB": {"Dy1": -0.06, "Dy2": -0.04, "Mn1": -0.44, "Mn2": 1.71, "C1": -0.1, "C3": -0.06, "C4": 0.04}, "spin_polarisation_at_fermi_level_percent_without_4f_moments": -30, "list_of_orders": [{"order": "parallel spins on Mn2 with Mn1 opposed", "energy_meV_per_magnetic_atom": 0}, {"order": "spins opposed in none of the Mn2–Mn2 pairs at 2.79 Å, all at 5.05 Å and 2/3 at 8.16 Å", "energy_meV_per_magnetic_atom": 19.3}, {"order": "spins opposed in none of the Mn2–Mn2 pairs at 2.79 Å, all at 5.05 Å and none at 8.16 Å", "energy_meV_per_magnetic_atom": 31}, {"order": "spins opposed in 2/3 of the Mn2–Mn2 pairs at 2.79 Å, none at 5.05 Å and 1/3 at 8.16 Å", "energy_meV_per_magnetic_atom": 48}]}, "ground_state": {"method": "r²SCAN", "program": "our DFT code", "energy_above_hull_meV_per_atom": 0}, "notes_on_the_results": {"notes": ["By their coarse meshes of k-points, the list's energies can be several meV off.", "The polarisation is averaged over about 0.1 eV, and is negative since it favours the minority spin.", "This is the lowest state found from 20 collinear starts. The list's distances and energies, per magnetic atom, are from rougher runs with fewer k-points, on the structure relaxed from parallel spins. With the two compared states relaxed and with the full k-points, the best other state whose large spins aren't parallel lies 14.5 meV per magnetic atom higher. The list leaves out further states, from +51 up. The atoms that count as magnetic here are 3/5 of the Mn."]}}